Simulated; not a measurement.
{"series": "Core levels after adsorption of HfCl4 on the close-packed faces of bare metals", "what_changes": "the metal", "about": "These values are gathered from the members' own records, and the series may have further members that aren't given here. A pair of members is compared in the methods that have both. The methods disagree on it if two put it in opposite orders, each by more than any stated margin, and it's otherwise too close to tell if one is within that margin. Signs are counted likewise. A percentage is null where the mean size is within the margin. Agreement between methods doesn't show that they're right.", "quantities": [{"quantity": "Hf 4f7/2 binding energy from the Fermi level, in eV", "methods_and_checks": ["Plane-wave PAW DFT in VASP 6.6.1, as the difference of total energies with and without a core hole, corrected on a surface for the hole's periodic images. Each functional takes the same structure, which r²SCAN+rVV10 in our DFT code relaxed, mostly from a learned potential's proposal. Each element's binding energies are tied to one measured line, so the functionals' agreement on their size shows little, and it's their changes between members that test them. The runs have a frozen core, and on our test molecules r²SCAN's 2p shifts of Al, Si, P and S were on average 6 to 7% larger than all-electron PySCF's, by up to 0.6 eV, and some metals' were off by as large a share or more. A small shift whose initial- and final-state parts nearly cancel can be off by a larger one. A member with unlike atoms of an element gives the sort that its note names. Unless the quantity names an element, that atom can be of another element from one member to the next, as the one that binds comes first. Outside metals each face has its own zero, its vacuum level, so a change of binding energy between faces includes that of their potentials, and spectra wouldn't show it as it stands. Members can differ in their site and coverage, and their own records have the known errors."], "members": [{"member": "bare Al(111)", "note": "4f7/2 of Hf in HfCl4, bonded to 4 Cl, and to 3 Al of the surface; its sort is unchecked against measurements", "r²SCAN": 15.9, "RPBE": 15.77, "PBEsol": 15.68}, {"member": "bare Co(0001)", "note": "4f7/2 of Hf in HfCl4, bonded to 4 Cl, and to 3 Co of the surface; its own record has a doubt; its sort is unchecked against measurements", "r²SCAN": 15.63, "RPBE": 15.49, "PBEsol": 15.4}, {"member": "bare Cu(111)", "note": "4f7/2 of Hf in HfCl4, bonded to 4 Cl, and to 4 Cu of the surface; its sort is unchecked against measurements", "r²SCAN": 15.99, "RPBE": 15.84, "PBEsol": 15.75}, {"member": "bare Mo(110)", "note": "4f7/2 of Hf in HfCl4, bonded to 4 Cl, and to 4 Mo of the surface; its sort is unchecked against measurements", "r²SCAN": 15.2, "RPBE": 15.13, "PBEsol": 15.07}, {"member": "bare Ru(0001)", "note": "4f7/2 of Hf in HfCl4, bonded to 4 Cl, and to 2 Ru of the surface; its sort is unchecked against measurements", "r²SCAN": 15.57, "RPBE": 15.44, "PBEsol": 15.34}, {"member": "bare Rh(111)", "note": "4f7/2 of Hf in HfCl4, bonded to 4 Cl, and to 3 Rh of the surface; its sort is unchecked against measurements", "r²SCAN": 15.63, "RPBE": 15.48}, {"member": "bare Pd(111)", "note": "4f7/2 of Hf in HfCl4, bonded to 4 Cl, and to 3 Pd of the surface; its sort is unchecked against measurements", "r²SCAN": 15.74, "RPBE": 15.59, "PBEsol": 15.47}, {"member": "bare Ta(110)", "note": "4f7/2 of Hf in HfCl4, bonded to 4 Cl, and to 2 Ta of the surface; its own record has a doubt; its sort is unchecked against measurements", "r²SCAN": 15.07, "RPBE": 15.05, "PBEsol": 15.02}, {"member": "bare W(110)", "note": "4f7/2 of Hf in HfCl4, bonded to 4 Cl, and to 4 W of the surface; its sort is unchecked against measurements", "r²SCAN": 15.18, "RPBE": 15.1, "PBEsol": 15.03}, {"member": "bare Ir(111)", "note": "4f7/2 of Hf in HfCl4, bonded to 4 Cl, and to 2 Ir of the surface; its sort is unchecked against measurements", "r²SCAN": 15.69, "RPBE": 15.54, "PBEsol": 15.45}, {"member": "bare Pt(111)", "note": "4f7/2 of Hf in HfCl4, bonded to 4 Cl, and to 2 Pt of the surface; its sort is unchecked against measurements", "r²SCAN": 15.83, "RPBE": 15.66, "PBEsol": 15.54}], "agreement": {"margin": 0.1, "all methods": {"on_each_member's_sign": {"agree": 11, "disagree": 0}, "on_each_pair's_order": {"agree": 40, "disagree": 0, "too_close_to_tell": 15}}, "RPBE against r²SCAN": {"on_each_member's_sign": {"agree": 11, "disagree": 0}, "on_each_pair's_order": {"agree": 41, "disagree": 0, "too_close_to_tell": 14}, "mean_difference": -0.122, "mean_absolute_difference_as_percent_of_the_mean_size": 0.8, "mean_absolute_difference_in_changes_between_members_as_percent_of_their_mean_size": 13.7}, "PBEsol against r²SCAN": {"on_each_member's_sign": {"agree": 10, "disagree": 0}, "on_each_pair's_order": {"agree": 34, "disagree": 0, "too_close_to_tell": 11}, "mean_difference": -0.205, "mean_absolute_difference_as_percent_of_the_mean_size": 1.3, "mean_absolute_difference_in_changes_between_members_as_percent_of_their_mean_size": 21.4}}}, {"quantity": "shift from free HfCl4's Hf bonded to 4 Cl, in eV", "methods_and_checks": ["Plane-wave PAW DFT in VASP 6.6.1, as the difference of total energies with and without a core hole, corrected on a surface for the hole's periodic images. Each functional takes the same structure, which r²SCAN+rVV10 in our DFT code relaxed, mostly from a learned potential's proposal. Each element's binding energies are tied to one measured line, so the functionals' agreement on their size shows little, and it's their changes between members that test them. The runs have a frozen core, and on our test molecules r²SCAN's 2p shifts of Al, Si, P and S were on average 6 to 7% larger than all-electron PySCF's, by up to 0.6 eV, and some metals' were off by as large a share or more. A small shift whose initial- and final-state parts nearly cancel can be off by a larger one. A member with unlike atoms of an element gives the sort that its note names. Unless the quantity names an element, that atom can be of another element from one member to the next, as the one that binds comes first. Outside metals each face has its own zero, its vacuum level, so a change of binding energy between faces includes that of their potentials, and spectra wouldn't show it as it stands. Members can differ in their site and coverage, and their own records have the known errors."], "members": [{"member": "bare Al(111)", "note": "4f7/2 of Hf in HfCl4, bonded to 4 Cl, and to 3 Al of the surface; counted from free HfCl4's Hf bonded to 4 Cl; its sort is unchecked against measurements", "r²SCAN": -4.3, "RPBE": -4.18, "PBEsol": -4.11}, {"member": "bare Co(0001)", "note": "4f7/2 of Hf in HfCl4, bonded to 4 Cl, and to 3 Co of the surface; counted from free HfCl4's Hf bonded to 4 Cl; its own record has a doubt; its sort is unchecked against measurements", "r²SCAN": -3.63, "RPBE": -3.64, "PBEsol": -3.38}, {"member": "bare Cu(111)", "note": "4f7/2 of Hf in HfCl4, bonded to 4 Cl, and to 4 Cu of the surface; counted from free HfCl4's Hf bonded to 4 Cl; its sort is unchecked against measurements", "r²SCAN": -3.43, "RPBE": -3.46, "PBEsol": -3.22}, {"member": "bare Mo(110)", "note": "4f7/2 of Hf in HfCl4, bonded to 4 Cl, and to 4 Mo of the surface; counted from free HfCl4's Hf bonded to 4 Cl; its sort is unchecked against measurements", "r²SCAN": -4.44, "RPBE": -4.34, "PBEsol": -4.07}, {"member": "bare Ru(0001)", "note": "4f7/2 of Hf in HfCl4, bonded to 4 Cl, and to 2 Ru of the surface; counted from free HfCl4's Hf bonded to 4 Cl; its sort is unchecked against measurements", "r²SCAN": -3.65, "RPBE": -3.61, "PBEsol": -3.37}, {"member": "bare Rh(111)", "note": "4f7/2 of Hf in HfCl4, bonded to 4 Cl, and to 3 Rh of the surface; counted from free HfCl4's Hf bonded to 4 Cl; its sort is unchecked against measurements", "r²SCAN": -3.51, "RPBE": -3.46}, {"member": "bare Pd(111)", "note": "4f7/2 of Hf in HfCl4, bonded to 4 Cl, and to 3 Pd of the surface; counted from free HfCl4's Hf bonded to 4 Cl; its sort is unchecked against measurements", "r²SCAN": -3.25, "RPBE": -3.25, "PBEsol": -3.02}, {"member": "bare Ta(110)", "note": "4f7/2 of Hf in HfCl4, bonded to 4 Cl, and to 2 Ta of the surface; counted from free HfCl4's Hf bonded to 4 Cl; its own record has a doubt; its sort is unchecked against measurements", "r²SCAN": -4.31, "RPBE": -4.2, "PBEsol": -3.98}, {"member": "bare W(110)", "note": "4f7/2 of Hf in HfCl4, bonded to 4 Cl, and to 4 W of the surface; counted from free HfCl4's Hf bonded to 4 Cl; its sort is unchecked against measurements", "r²SCAN": -4.18, "RPBE": -4.13, "PBEsol": -3.94}, {"member": "bare Ir(111)", "note": "4f7/2 of Hf in HfCl4, bonded to 4 Cl, and to 2 Ir of the surface; counted from free HfCl4's Hf bonded to 4 Cl; its sort is unchecked against measurements", "r²SCAN": -3.02, "RPBE": -3.02, "PBEsol": -2.8}, {"member": "bare Pt(111)", "note": "4f7/2 of Hf in HfCl4, bonded to 4 Cl, and to 2 Pt of the surface; counted from free HfCl4's Hf bonded to 4 Cl; its sort is unchecked against measurements", "r²SCAN": -2.66, "RPBE": -2.72, "PBEsol": -2.51}], "agreement": {"margin": 0.1, "all methods": {"on_each_member's_sign": {"agree": 11, "disagree": 0}, "on_each_pair's_order": {"agree": 48, "disagree": 0, "too_close_to_tell": 7}}, "RPBE against r²SCAN": {"on_each_member's_sign": {"agree": 11, "disagree": 0}, "on_each_pair's_order": {"agree": 50, "disagree": 0, "too_close_to_tell": 5}, "mean_difference": 0.0336, "mean_absolute_difference_as_percent_of_the_mean_size": 1.4, "mean_absolute_difference_in_changes_between_members_as_percent_of_their_mean_size": 10.3}, "PBEsol against r²SCAN": {"on_each_member's_sign": {"agree": 10, "disagree": 0}, "on_each_pair's_order": {"agree": 40, "disagree": 0, "too_close_to_tell": 5}, "mean_difference": 0.247, "mean_absolute_difference_as_percent_of_the_mean_size": 6.7, "mean_absolute_difference_in_changes_between_members_as_percent_of_their_mean_size": 10.5}}}, {"quantity": "Cl 2p3/2 binding energy from the Fermi level, in eV", "methods_and_checks": ["Plane-wave PAW DFT in VASP 6.6.1, as the difference of total energies with and without a core hole, corrected on a surface for the hole's periodic images. Each functional takes the same structure, which r²SCAN+rVV10 in our DFT code relaxed, mostly from a learned potential's proposal. Each element's binding energies are tied to one measured line, so the functionals' agreement on their size shows little, and it's their changes between members that test them. The runs have a frozen core, and on our test molecules r²SCAN's 2p shifts of Al, Si, P and S were on average 6 to 7% larger than all-electron PySCF's, by up to 0.6 eV, and some metals' were off by as large a share or more. A small shift whose initial- and final-state parts nearly cancel can be off by a larger one. A member with unlike atoms of an element gives the sort that its note names. Unless the quantity names an element, that atom can be of another element from one member to the next, as the one that binds comes first. Outside metals each face has its own zero, its vacuum level, so a change of binding energy between faces includes that of their potentials, and spectra wouldn't show it as it stands. Members can differ in their site and coverage, and their own records have the known errors."], "members": [{"member": "bare Al(111)", "note": "2p3/2 of Cl in HfCl4, bonded to Hf, and to Al of the surface; its sort is unchecked against measurements", "r²SCAN": 199.02, "RPBE": 199.02, "PBEsol": 199.06}, {"member": "bare Co(0001)", "note": "2p3/2 of Cl in HfCl4, bonded to Hf, and to 2 Co of the surface; its sort is unchecked against measurements", "r²SCAN": 198.93, "RPBE": 198.92, "PBEsol": 198.92}, {"member": "bare Cu(111)", "note": "2p3/2 of Cl in HfCl4, bonded to Hf, and to Cu of the surface; its sort is unchecked against measurements", "r²SCAN": 198.51, "RPBE": 198.54, "PBEsol": 198.53}, {"member": "bare Mo(110)", "note": "2p3/2 of Cl in HfCl4, bonded to Hf, and to 2 Mo of the surface; its sort is unchecked against measurements", "r²SCAN": 199.56, "RPBE": 199.54, "PBEsol": 199.57}, {"member": "bare Ru(0001)", "note": "2p3/2 of Cl in HfCl4, bonded to Hf, and to Ru of the surface; its sort is unchecked against measurements", "r²SCAN": 198.57, "RPBE": 198.6, "PBEsol": 198.61}, {"member": "bare Rh(111)", "note": "2p3/2 of Cl in HfCl4, bonded to Hf, and to Rh of the surface; its sort is unchecked against measurements", "r²SCAN": 198.36, "RPBE": 198.41}, {"member": "bare Pd(111)", "note": "2p3/2 of Cl in HfCl4, bonded to Hf, and to Pd of the surface; its sort is unchecked against measurements", "r²SCAN": 198.25, "RPBE": 198.3, "PBEsol": 198.3}, {"member": "bare Ta(110)", "note": "2p3/2 of Cl in HfCl4, bonded to Hf, and to 3 Ta of the surface; its own record has a doubt; its sort is unchecked against measurements", "r²SCAN": 199.94, "RPBE": 199.92, "PBEsol": 199.94}, {"member": "bare W(110)", "note": "2p3/2 of Cl in HfCl4, bonded to Hf, and to W of the surface; its sort is unchecked against measurements", "r²SCAN": 198.69, "RPBE": 198.75, "PBEsol": 198.78}, {"member": "bare Ir(111)", "note": "2p3/2 of Cl in HfCl4, bonded to Hf, and to Ir of the surface; its sort is unchecked against measurements", "r²SCAN": 198.34, "RPBE": 198.4, "PBEsol": 198.42}, {"member": "bare Pt(111)", "note": "2p3/2 of Cl in HfCl4, bonded to Hf, and to Pt of the surface; its sort is unchecked against measurements", "r²SCAN": 198.01, "RPBE": 198.08, "PBEsol": 198.09}], "agreement": {"margin": 0.1, "all methods": {"on_each_member's_sign": {"agree": 11, "disagree": 0}, "on_each_pair's_order": {"agree": 51, "disagree": 0, "too_close_to_tell": 4}}, "RPBE against r²SCAN": {"on_each_member's_sign": {"agree": 11, "disagree": 0}, "on_each_pair's_order": {"agree": 51, "disagree": 0, "too_close_to_tell": 4}, "mean_difference": 0.0273, "mean_absolute_difference_as_percent_of_the_mean_size": 0.0, "mean_absolute_difference_in_changes_between_members_as_percent_of_their_mean_size": 6.0}, "PBEsol against r²SCAN": {"on_each_member's_sign": {"agree": 10, "disagree": 0}, "on_each_pair's_order": {"agree": 42, "disagree": 0, "too_close_to_tell": 3}, "mean_difference": 0.04, "mean_absolute_difference_as_percent_of_the_mean_size": 0.0, "mean_absolute_difference_in_changes_between_members_as_percent_of_their_mean_size": 6.1}}}, {"quantity": "shift from free HfCl4's Cl bonded to Hf, in eV", "methods_and_checks": ["Plane-wave PAW DFT in VASP 6.6.1, as the difference of total energies with and without a core hole, corrected on a surface for the hole's periodic images. Each functional takes the same structure, which r²SCAN+rVV10 in our DFT code relaxed, mostly from a learned potential's proposal. Each element's binding energies are tied to one measured line, so the functionals' agreement on their size shows little, and it's their changes between members that test them. The runs have a frozen core, and on our test molecules r²SCAN's 2p shifts of Al, Si, P and S were on average 6 to 7% larger than all-electron PySCF's, by up to 0.6 eV, and some metals' were off by as large a share or more. A small shift whose initial- and final-state parts nearly cancel can be off by a larger one. A member with unlike atoms of an element gives the sort that its note names. Unless the quantity names an element, that atom can be of another element from one member to the next, as the one that binds comes first. Outside metals each face has its own zero, its vacuum level, so a change of binding energy between faces includes that of their potentials, and spectra wouldn't show it as it stands. Members can differ in their site and coverage, and their own records have the known errors."], "members": [{"member": "bare Al(111)", "note": "2p3/2 of Cl in HfCl4, bonded to Hf, and to Al of the surface; counted from free HfCl4's Cl bonded to Hf; its sort is unchecked against measurements", "r²SCAN": -3.04, "RPBE": -3.04, "PBEsol": -2.97}, {"member": "bare Co(0001)", "note": "2p3/2 of Cl in HfCl4, bonded to Hf, and to 2 Co of the surface; counted from free HfCl4's Cl bonded to Hf; its sort is unchecked against measurements", "r²SCAN": -2.18, "RPBE": -2.32, "PBEsol": -2.11}, {"member": "bare Cu(111)", "note": "2p3/2 of Cl in HfCl4, bonded to Hf, and to Cu of the surface; counted from free HfCl4's Cl bonded to Hf; its sort is unchecked against measurements", "r²SCAN": -2.77, "RPBE": -2.87, "PBEsol": -2.69}, {"member": "bare Mo(110)", "note": "2p3/2 of Cl in HfCl4, bonded to Hf, and to 2 Mo of the surface; counted from free HfCl4's Cl bonded to Hf; its sort is unchecked against measurements", "r²SCAN": -1.94, "RPBE": -2.04, "PBEsol": -1.83}, {"member": "bare Ru(0001)", "note": "2p3/2 of Cl in HfCl4, bonded to Hf, and to Ru of the surface; counted from free HfCl4's Cl bonded to Hf; its sort is unchecked against measurements", "r²SCAN": -2.51, "RPBE": -2.56, "PBEsol": -2.35}, {"member": "bare Rh(111)", "note": "2p3/2 of Cl in HfCl4, bonded to Hf, and to Rh of the surface; counted from free HfCl4's Cl bonded to Hf; its sort is unchecked against measurements", "r²SCAN": -2.63, "RPBE": -2.65}, {"member": "bare Pd(111)", "note": "2p3/2 of Cl in HfCl4, bonded to Hf, and to Pd of the surface; counted from free HfCl4's Cl bonded to Hf; its sort is unchecked against measurements", "r²SCAN": -2.6, "RPBE": -2.65, "PBEsol": -2.44}, {"member": "bare Ta(110)", "note": "2p3/2 of Cl in HfCl4, bonded to Hf, and to 3 Ta of the surface; counted from free HfCl4's Cl bonded to Hf; its own record has a doubt; its sort is unchecked against measurements", "r²SCAN": -1.3, "RPBE": -1.44, "PBEsol": -1.31}, {"member": "bare W(110)", "note": "2p3/2 of Cl in HfCl4, bonded to Hf, and to W of the surface; counted from free HfCl4's Cl bonded to Hf; its sort is unchecked against measurements", "r²SCAN": -2.52, "RPBE": -2.59, "PBEsol": -2.45}, {"member": "bare Ir(111)", "note": "2p3/2 of Cl in HfCl4, bonded to Hf, and to Ir of the surface; counted from free HfCl4's Cl bonded to Hf; its sort is unchecked against measurements", "r²SCAN": -2.22, "RPBE": -2.27, "PBEsol": -2.07}, {"member": "bare Pt(111)", "note": "2p3/2 of Cl in HfCl4, bonded to Hf, and to Pt of the surface; counted from free HfCl4's Cl bonded to Hf; its sort is unchecked against measurements", "r²SCAN": -2.33, "RPBE": -2.42, "PBEsol": -2.21}], "agreement": {"margin": 0.1, "all methods": {"on_each_member's_sign": {"agree": 11, "disagree": 0}, "on_each_pair's_order": {"agree": 47, "disagree": 0, "too_close_to_tell": 8}}, "RPBE against r²SCAN": {"on_each_member's_sign": {"agree": 11, "disagree": 0}, "on_each_pair's_order": {"agree": 47, "disagree": 0, "too_close_to_tell": 8}, "mean_difference": -0.0736, "mean_absolute_difference_as_percent_of_the_mean_size": 3.1, "mean_absolute_difference_in_changes_between_members_as_percent_of_their_mean_size": 10.3}, "PBEsol against r²SCAN": {"on_each_member's_sign": {"agree": 10, "disagree": 0}, "on_each_pair's_order": {"agree": 40, "disagree": 0, "too_close_to_tell": 5}, "mean_difference": 0.098, "mean_absolute_difference_as_percent_of_the_mean_size": 4.3, "mean_absolute_difference_in_changes_between_members_as_percent_of_their_mean_size": 11.1}}}, {"quantity": "shift from the substrate's own line, of a surface atom that the species has changed, in eV", "methods_and_checks": ["Plane-wave PAW DFT in VASP 6.6.1, as the difference of total energies with and without a core hole, corrected on a surface for the hole's periodic images. Each functional takes the same structure, which r²SCAN+rVV10 in our DFT code relaxed, mostly from a learned potential's proposal. Each element's binding energies are tied to one measured line, so the functionals' agreement on their size shows little, and it's their changes between members that test them. The runs have a frozen core, and on our test molecules r²SCAN's 2p shifts of Al, Si, P and S were on average 6 to 7% larger than all-electron PySCF's, by up to 0.6 eV, and some metals' were off by as large a share or more. A small shift whose initial- and final-state parts nearly cancel can be off by a larger one. A member with unlike atoms of an element gives the sort that its note names. Unless the quantity names an element, that atom can be of another element from one member to the next, as the one that binds comes first. Outside metals each face has its own zero, its vacuum level, so a change of binding energy between faces includes that of their potentials, and spectra wouldn't show it as it stands. Members can differ in their site and coverage, and their own records have the known errors."], "members": [{"member": "bare Al(111)", "note": "2p3/2 of surface Al bonded to 6 Al, and to Cl of the species; its sort is unchecked against measurements", "r²SCAN": 0.5, "RPBE": 0.51, "PBEsol": 0.51}, {"member": "bare Co(0001)", "note": "2p3/2 of surface Co bonded to 9 Co, and to Hf of the species; its own record has a doubt; its sort is unchecked against measurements", "r²SCAN": 0.09, "RPBE": 0.07, "PBEsol": 0.05}, {"member": "bare Cu(111)", "note": "2p3/2 of surface Cu bonded to 9 Cu, and to Cl and Hf of the species; its sort is unchecked against measurements", "r²SCAN": -0.18, "RPBE": -0.19, "PBEsol": -0.18}, {"member": "bare Mo(110)", "note": "3d5/2 of surface Mo bonded to 10 Mo, and to Cl and Hf of the species; its sort is unchecked against measurements", "r²SCAN": -0.13, "RPBE": -0.14, "PBEsol": -0.13}, {"member": "bare Ru(0001)", "note": "3d5/2 of surface Ru bonded to 9 Ru, and to Cl and Hf of the species; its sort is unchecked against measurements", "r²SCAN": -0.25, "RPBE": -0.23, "PBEsol": -0.21}, {"member": "bare Rh(111)", "note": "3d5/2 of surface Rh bonded to 9 Rh, and to Cl and Hf of the species; its sort is unchecked against measurements", "r²SCAN": -0.27, "RPBE": -0.28}, {"member": "bare Pd(111)", "note": "3d5/2 of surface Pd bonded to 9 Pd, and to Cl of the species; its sort is unchecked against measurements", "r²SCAN": 0.06, "RPBE": 0.03, "PBEsol": 0.03}, {"member": "bare Ta(110)", "note": "4f7/2 of surface Ta bonded to 10 Ta, and to Cl of the species; its own record has a doubt; its sort is unchecked against measurements", "r²SCAN": 0.55, "RPBE": 0.51, "PBEsol": 0.52}, {"member": "bare W(110)", "note": "4f7/2 of surface W bonded to 10 W, and to Cl and Hf of the species; its sort is unchecked against measurements", "r²SCAN": -0.07, "RPBE": -0.07, "PBEsol": -0.06}, {"member": "bare Ir(111)", "note": "4f7/2 of surface Ir bonded to 9 Ir, and to Cl of the species; its sort is unchecked against measurements", "r²SCAN": -0.24, "RPBE": -0.24, "PBEsol": -0.23}, {"member": "bare Pt(111)", "note": "4f7/2 of surface Pt bonded to 9 Pt, and to Cl of the species; its sort is unchecked against measurements", "r²SCAN": 0.03, "RPBE": 0.0, "PBEsol": 0.0}], "agreement": {"margin": 0.1, "all methods": {"on_each_member's_sign": {"agree": 7, "disagree": 0, "too_close_to_tell": 4}, "on_each_pair's_order": {"agree": 39, "disagree": 0, "too_close_to_tell": 16}}, "RPBE against r²SCAN": {"on_each_member's_sign": {"agree": 7, "disagree": 0, "too_close_to_tell": 4}, "on_each_pair's_order": {"agree": 39, "disagree": 0, "too_close_to_tell": 16}, "mean_difference": -0.0109, "mean_absolute_difference_as_percent_of_the_mean_size": 7.6, "mean_absolute_difference_in_changes_between_members_as_percent_of_their_mean_size": 6.8}, "PBEsol against r²SCAN": {"on_each_member's_sign": {"agree": 6, "disagree": 0, "too_close_to_tell": 4}, "on_each_pair's_order": {"agree": 32, "disagree": 0, "too_close_to_tell": 13}, "mean_difference": -0.006, "mean_absolute_difference_as_percent_of_the_mean_size": 9.5, "mean_absolute_difference_in_changes_between_members_as_percent_of_their_mean_size": 9.2}}}]}